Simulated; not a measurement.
{"material": "amorphous SiO₂/largely crystalline HfO₂ with an oxide layer of 75% Eu and 25% Pr", "family": "dipole layers between amorphous silica and largely crystalline hafnia", "design": {"dopant": "Eu", "codopant": "Pr", "share": 25}, "added_cations_1e14_per_cm2": {"Eu": 5.44, "Pr": 1.81}, "method": "Learned potentials made this structure. NEP89 quenched the two films, and PET-MAD relaxed them, and then, with every mass set to 25 u, melted the middle of the stack at 5000 K, held it at 3200 K for 4.5 ps, cooled it to 1400 K in 9 ps and then to 100 K, and relaxed it. r²SCAN in VASP at 420 eV (PAW, Γ point, dipole correction) then relaxed it for up to 12 steps, towards 0.12 eV/Å. Atoms tagged 0 stayed where the potentials put them, and those tagged 2 moved as one body. A threshold shift is the vacuum step of a blank, which is the same stack with a layer of HfO₂, less this stack's. The learned potential is poor for open 4f shells, so it melted Y in place of Eu, and only the DFT relaxation tells the two apart. There Eu is trivalent, with its 4f electrons held in the core, so their levels are left out of the gap. The learned potential is poor for open 4f shells, so it melted La in place of Pr, and only the DFT relaxation tells the two apart. There Pr is trivalent, with its 4f electrons held in the core, so their levels are left out of the gap. Our DFT code has no PAW file of Eu, Gd or Yb with 4f in the core, so VASP calculated these cells. The undoped ones are our DFT code's.", "check_against_measurements": "This method missed its check: for six elements, differences between mean shifts were 0.32 V off, where 0.25 was allowed and predicting no change gives 0.44. That supports a large change's direction, and not its size. The other quantities are unchecked. No measured shift was compared for Eu. No measured shift was compared for Pr.", "limits": "There is no silicon channel, gate metal or fixed charge, and the layer was put at the interface by hand. The potentials have no explicit long-range electrostatics. PET-MAD's energies favour large dipoles more than r²SCAN's do, so it probably exaggerates differences between layers. The slab's free faces can set its gap. The melt's height is fixed by an assumed volume for each oxide, which the added thickness mostly repeats.", "note": "This is one small glass. Its step scatters from glass to glass by 0.6 to 1.2 V, depending on the layer, so only the mean of many is a prediction. A state's shares are of its weight inside VASP's PAW spheres, and another division would give other shares.", "caution": "Some of these results are doubtful; see the notes after them.", "zero_of_the_shifts": "The blank only adds HfO₂ to HfO₂, which should shift nothing, yet its vacuum step lies 0.26 ± 0.05 V from that of the stack with no layer, for an unknown cause. So the zero of these shifts is unsure by about that much, and those from the blank were mostly more negative than the measured ones.", "threshold_shift_of_all_cells_V": {"mean": -0.383, "standard_error": 0.066, "cells": 128, "mean_from_the_stack_with_no_layer": -0.118}, "r2SCAN": {"vacuum_step_hafnia_less_silica_eV": -0.986, "slab_gap_eV": 3.999, "highest_filled_state_shares": {"Si": 0.01, "O": 0.94, "Hf": 0.0, "Eu": 0.05, "Pr": 0.0}, "lowest_empty_state_shares": {"Si": 0.0, "O": 0.14, "Hf": 0.86, "Eu": 0.0, "Pr": 0.0}, "threshold_shift_V": -0.542, "largest_force_left_eV_per_angstrom": 0.103, "dopants": {"Eu": {"effective_coordination_number": 5.56, "oxygen_bond_angstrom": 2.317, "share_of_its_oxygens_on_Si": 0.56, "share_of_its_oxygens_on_Hf": 0.48}, "Pr": {"effective_coordination_number": 5.82, "oxygen_bond_angstrom": 2.438, "share_of_its_oxygens_on_Si": 0.5, "share_of_its_oxygens_on_Hf": 0.4}}, "Si_O_Si_bridges": 39, "oxygens_on_one_Si": 17, "O_O_bonds": 0}, "structure_from_the_learned_potentials": {"cell_angstrom": [10.5, 10.5, 29.0], "elements": "Si O O O O O O O O O Si O Si O O Si Si Si O O O O Si O O O O O Si O O Si O O O Si Si O O O O O O O O Si O Si O O Si Si Si O Si Si Si Si O O Si O O Si O O O Si O O Si O O O Hf Hf Hf O O Hf Hf O O O O Hf O O O Hf O O Hf O O O Hf O O Hf Hf Hf O Hf O O O O Hf O Hf O O O Hf Hf O O O O Hf O Hf O Hf O O O O Hf O O O O O O O Hf O O O O Hf Hf Eu O O Pr Eu O O Pr O O O O O O O Eu Eu Eu Eu O", "tags": "10111111100010110000100100100100111111000100100010111111100011001100011121121111111122221112121212122121122122222111212221212212122211211121122211111111111111111111", "positions_angstrom": [[9.326, 1.837, 15.274], [1.604, 3.578, 8.504], [8.95, 1.8, 9.255], [9.818, 4.403, 9.253], [8.633, 5.925, 12.291], [10.15, 2.592, 16.475], [5.837, 10.178, 12.892], [2.624, 0.772, 13.75], [5.725, 9.467, 10.283], [5.848, 6.997, 8.866], [1.526, 3.075, 6.97], [8.261, 9.441, 5.239], [9.011, 3.213, 10.065], [1.726, 1.472, 6.905], [9.438, 8.256, 11.679], [10.031, 9.388, 10.667], [8.939, 3.014, 5.885], [4.393, 4.19, 6.912], [9.164, 0.213, 7.362], [5.529, 4.785, 5.854], [4.444, 1.246, 10.393], [5.599, 0.946, 6.068], [9.341, 0.075, 5.745], [5.46, 5.836, 15.857], [7.541, 5.536, 7.424], [2.897, 3.779, 6.307], [8.681, 9.763, 9.718], [0.413, 10.182, 5.483], [8.28, 0.438, 8.683], [0.84, 4.918, 13.741], [4.138, 5.215, 8.145], [7.196, 8.347, 5.871], [1.048, 6.381, 8.52], [6.918, 7.864, 11.791], [0.719, 8.564, 9.908], [0.093, 9.593, 15.496], [1.599, 7.98, 8.704], [5.562, 5.986, 13.219], [1.435, 9.415, 7.723], [3.192, 10.084, 5.835], [8.231, 4.339, 5.182], [7.809, 1.474, 15.652], [5.116, 2.912, 7.608], [6.744, 0.899, 8.398], [8.279, 6.843, 9.713], [7.1, 5.345, 5.864], [7.702, 2.66, 6.909], [7.386, 6.855, 8.367], [3.208, 7.645, 8.937], [7.171, 6.848, 5.184], [0.864, 4.887, 9.291], [4.359, 6.465, 9.15], [6.434, 6.186, 14.615], [7.535, 3.67, 10.491], [5.046, 0.149, 9.475], [8.296, 7.162, 11.315], [5.743, 8.955, 11.853], [1.708, 10.411, 6.466], [7.702, 8.119, 7.401], [9.097, 1.572, 5.094], [4.36, 6.458, 12.229], [2.972, 5.878, 12.812], [4.488, 10.1, 8.064], [6.295, 1.896, 7.206], [0.206, 8.199, 14.705], [9.803, 2.971, 11.469], [5.653, 8.899, 5.889], [4.717, 10.113, 6.454], [10.487, 3.394, 6.396], [1.37, 5.069, 10.852], [1.864, 4.728, 12.404], [4.41, 5.947, 10.688], [4.589, 5.921, 23.906], [3.485, 9.447, 19.91], [10.45, 5.914, 18.318], [6.028, 9.424, 22.38], [1.353, 4.31, 15.773], [6.326, 4.108, 18.009], [7.31, 7.556, 14.723], [10.23, 9.277, 18.606], [4.744, 9.483, 18.254], [1.126, 7.699, 18.076], [1.24, 4.147, 18.109], [9.15, 7.353, 18.849], [2.148, 5.923, 23.855], [0.778, 2.423, 22.374], [9.84, 9.422, 23.906], [4.913, 0.674, 22.088], [9.237, 4.461, 19.014], [10.293, 2.579, 18.522], [6.112, 9.425, 20.251], [10.162, 7.673, 22.092], [7.147, 0.68, 19.677], [4.914, 7.672, 22.093], [3.66, 7.7, 18.053], [10.164, 4.174, 22.09], [3.089, 0.797, 15.712], [2.148, 2.423, 23.848], [8.48, 2.09, 19.118], [8.694, 4.171, 23.483], [6.031, 2.422, 22.384], [2.444, 4.104, 19.843], [9.84, 5.922, 23.906], [7.427, 7.855, 19.752], [6.288, 0.277, 17.926], [4.914, 4.171, 22.092], [2.189, 0.67, 21.892], [0.904, 2.537, 20.254], [0.779, 5.923, 22.38], [2.148, 9.426, 23.853], [3.441, 4.17, 23.48], [7.399, 2.425, 23.862], [7.442, 4.168, 21.899], [0.607, 0.682, 18.498], [7.361, 3.976, 19.657], [2.445, 7.615, 19.746], [7.441, 0.678, 21.899], [4.962, 1.241, 15.169], [7.44, 7.672, 21.898], [4.589, 9.422, 23.904], [3.442, 0.671, 23.478], [2.472, 2.679, 15.863], [6.028, 5.921, 22.382], [7.582, 4.989, 14.624], [3.443, 7.671, 23.481], [7.398, 9.426, 23.853], [8.598, 9.694, 19.65], [2.191, 4.174, 21.894], [6.294, 7.91, 18.128], [8.693, 7.672, 23.482], [9.842, 2.421, 23.903], [10.162, 0.672, 22.088], [4.395, 9.274, 16.119], [3.414, 2.435, 19.732], [4.589, 2.42, 23.906], [6.24, 2.404, 20.31], [10.16, 0.48, 14.7], [2.374, 0.713, 19.665], [7.399, 5.924, 23.855], [1.0, 9.256, 20.232], [1.029, 5.97, 20.172], [2.191, 7.672, 21.898], [0.778, 9.423, 22.378], [8.694, 0.672, 23.483], [9.451, 6.446, 14.353], [2.404, 3.199, 12.452], [5.962, 2.972, 13.354], [6.534, 9.903, 15.328], [2.626, 7.803, 16.125], [2.63, 5.668, 16.139], [9.463, 2.755, 13.976], [6.084, 3.209, 15.679], [0.122, 0.126, 11.439], [3.358, 0.476, 17.875], [6.6, 5.932, 20.08], [10.263, 5.616, 16.325], [3.588, 5.739, 19.663], [9.522, 9.488, 16.714], [1.603, 9.822, 16.064], [5.184, 6.01, 18.047], [0.649, 1.694, 12.718], [7.884, 3.784, 12.606], [4.405, 1.633, 12.708], [4.389, 8.095, 12.212]]}, "structure_after_r2SCAN": {"cell_angstrom": [10.5, 10.5, 29.0], "elements": "Si O O O O O O O O O Si O Si O O Si Si Si O O O O Si O O O O O Si O O Si O O O Si Si O O O O O O O O Si O Si O O Si Si Si O Si Si Si Si O O Si O O Si O O O Si O O Si O O O Hf Hf Hf O O Hf Hf O O O O Hf O O O Hf O O Hf O O O Hf O O Hf Hf Hf O Hf O O O O Hf O Hf O O O Hf Hf O O O O Hf O Hf O Hf O O O O Hf O O O O O O O Hf O O O O Hf Hf Eu O O Pr Eu O O Pr O O O O O O O Eu Eu Eu Eu O", "tags": "10111111100010110000100100100100111111000100100010111111100011001100011121121111111122221112121212122121122122222111212221212212122211211121122211111111111111111111", "positions_angstrom": [[8.841, 1.769, 15.023], [1.604, 3.578, 8.504], [8.952, 1.811, 9.201], [9.778, 4.437, 9.061], [8.453, 5.9, 12.15], [9.678, 2.525, 16.208], [5.663, 10.124, 12.909], [2.226, 0.658, 13.608], [5.694, 9.523, 10.282], [5.848, 6.997, 8.866], [1.526, 3.075, 6.97], [8.261, 9.441, 5.239], [8.92, 3.293, 9.881], [1.726, 1.472, 6.905], [9.396, 8.256, 11.67], [10.008, 9.361, 10.628], [8.939, 3.014, 5.885], [4.393, 4.19, 6.912], [9.164, 0.213, 7.362], [5.529, 4.785, 5.854], [4.408, 1.319, 10.28], [5.599, 0.946, 6.068], [9.341, 0.075, 5.745], [4.976, 5.702, 15.525], [7.541, 5.536, 7.424], [2.897, 3.779, 6.307], [8.647, 9.747, 9.702], [0.413, 10.182, 5.483], [8.28, 0.438, 8.683], [0.64, 4.852, 13.652], [4.138, 5.215, 8.145], [7.196, 8.347, 5.871], [1.059, 6.388, 8.435], [6.86, 7.907, 11.738], [0.684, 8.507, 9.886], [-0.381, 9.588, 15.295], [1.59, 7.983, 8.668], [5.429, 5.92, 12.96], [1.435, 9.415, 7.723], [3.192, 10.084, 5.835], [8.231, 4.339, 5.182], [7.357, 1.39, 15.493], [5.116, 2.912, 7.608], [6.744, 0.899, 8.398], [8.309, 6.886, 9.67], [7.1, 5.345, 5.864], [7.702, 2.66, 6.909], [7.386, 6.855, 8.367], [3.205, 7.674, 8.876], [7.171, 6.848, 5.184], [0.821, 4.909, 9.212], [4.336, 6.488, 9.096], [6.098, 6.118, 14.46], [7.399, 3.732, 10.135], [5.061, 0.195, 9.438], [8.226, 7.208, 11.255], [5.647, 8.95, 11.82], [1.708, 10.411, 6.466], [7.702, 8.119, 7.401], [9.097, 1.572, 5.094], [4.168, 6.455, 12.104], [2.772, 5.942, 12.751], [4.488, 10.1, 8.064], [6.295, 1.896, 7.206], [-0.077, 8.19, 14.538], [9.623, 3.117, 11.326], [5.653, 8.899, 5.889], [4.717, 10.113, 6.454], [10.487, 3.394, 6.396], [1.228, 5.111, 10.793], [1.694, 4.744, 12.34], [4.241, 5.904, 10.597], [3.792, 5.819, 23.581], [2.706, 9.368, 19.682], [9.727, 5.824, 18.091], [5.231, 9.322, 22.054], [0.965, 4.234, 15.712], [5.578, 3.966, 17.73], [6.892, 7.524, 14.646], [9.494, 9.16, 18.323], [4.037, 9.397, 18.07], [0.382, 7.609, 17.825], [0.547, 4.039, 17.872], [8.384, 7.244, 18.515], [1.35, 5.821, 23.53], [-0.02, 2.321, 22.049], [9.043, 9.321, 23.581], [4.116, 0.572, 21.763], [8.478, 4.35, 18.642], [9.57, 2.481, 18.242], [5.341, 9.328, 19.929], [9.365, 7.571, 21.766], [6.452, 0.587, 19.39], [4.117, 7.57, 21.768], [2.915, 7.708, 17.809], [9.366, 4.072, 21.765], [2.663, 0.708, 15.537], [1.35, 2.321, 23.522], [7.749, 1.99, 18.804], [7.896, 4.069, 23.158], [5.234, 2.321, 22.059], [1.708, 4.022, 19.577], [9.043, 5.82, 23.581], [6.663, 7.735, 19.417], [5.637, 0.146, 17.644], [4.116, 4.07, 21.767], [1.392, 0.568, 21.567], [0.142, 2.459, 19.957], [-0.018, 5.822, 22.055], [1.35, 9.324, 23.528], [2.644, 4.068, 23.155], [6.601, 2.324, 23.537], [6.644, 4.066, 21.574], [-0.141, 0.575, 18.249], [6.617, 3.872, 19.352], [1.69, 7.55, 19.461], [6.644, 0.576, 21.574], [4.526, 1.222, 15.017], [6.643, 7.57, 21.573], [3.791, 9.32, 23.578], [2.644, 0.569, 23.153], [2.005, 2.594, 15.663], [5.23, 5.82, 22.057], [7.256, 4.948, 14.519], [2.645, 7.569, 23.156], [6.601, 9.324, 23.528], [7.84, 9.563, 19.331], [1.394, 4.072, 21.569], [5.548, 7.813, 17.808], [7.896, 7.57, 23.157], [9.044, 2.319, 23.578], [9.365, 0.57, 21.763], [3.782, 9.244, 15.882], [2.656, 2.354, 19.511], [3.792, 2.318, 23.581], [5.507, 2.294, 20.0], [9.678, 0.427, 14.448], [1.634, 0.632, 19.387], [6.601, 5.822, 23.53], [0.212, 9.147, 19.946], [0.24, 5.861, 19.893], [1.394, 7.57, 21.572], [-0.019, 9.321, 22.053], [7.897, 0.57, 23.158], [9.092, 6.431, 14.226], [2.257, 3.224, 12.351], [5.595, 2.988, 13.161], [6.072, 9.824, 15.324], [2.01, 7.743, 15.756], [2.286, 5.538, 16.216], [8.941, 2.696, 13.734], [5.712, 3.135, 15.47], [0.092, 0.144, 11.314], [2.753, 0.438, 17.696], [5.849, 5.822, 19.764], [9.856, 5.55, 16.107], [2.787, 5.694, 19.419], [8.914, 9.381, 16.377], [1.057, 9.872, 15.974], [4.333, 5.869, 17.668], [0.372, 1.784, 12.634], [7.488, 3.816, 12.338], [4.069, 1.583, 12.578], [4.27, 8.083, 12.073]]}, "notes_on_the_results": {"known_limit": "Where our DFT code holds a lanthanide's 4f shell in the core, it uses pslibrary's PAW files with an added f projector. That projector was set by agreement with VASP, so a repeat in VASP isn't wholly independent. "}, "run_times": ["melt and quench of 2 cells with the learned potential PET-MAD, 64 runs (164 atoms): 2,054 to 5,279 s each on 4 vCPUs (AMD EPYC, Intel Xeon).", "r²SCAN relaxation in VASP, 128 runs (164 atoms): 1,186 to 5,922 s each on 16 vCPUs (AMD EPYC, Intel Xeon).", "HSE06 single point in VASP, 4 runs (164 atoms): 1,214 to 2,394 s each on 16 vCPUs (AMD EPYC)."]}